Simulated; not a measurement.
{"formula": "Rb2S5", "space_group": "P2_12_12_1", "property": "electric field gradients and quadrupole couplings", "method": {"name": "r²SCAN+rVV10", "program": "dft", "known_error": "In our tests on 74 crystals, 83 quadrupole couplings of various elements lay typically 10% from the measured ones, and within 25% four times in five, though small ones can be far off."}, "notes": ["The gradients are for atoms at rest. Vzz is the tensor's principal value of largest size. A coupling is the size of eQVzz/h, for the isotope's tabulated quadrupole moment Q (Stone, IAEA, INDC(NDS)-0833, 2021). A site's number counts its element's sites in the structure's order.", "The remaining notes are on the crystal's structure and ground state.", "The gap in r²SCAN+rVV10 is typically 20 to 30% too narrow, by our tests."], "caution": "Some of these results are doubtful; see the notes after them.", "values": {"sites": {"Rb1": {"Vzz_1e21_V_per_m2": 2.59, "asymmetry": 0.83, "Vzz_axis": "towards a neighbouring S", "isotope": "87Rb", "quadrupole_coupling_size_MHz": 8.36, "highest_NQR_line_MHz": 4.63}, "Rb2": {"Vzz_1e21_V_per_m2": 2.48, "asymmetry": 0.5, "Vzz_axis": "at 34° to its shortest bond (to S)", "isotope": "87Rb", "quadrupole_coupling_size_MHz": 8.01, "highest_NQR_line_MHz": 4.17}, "S1": {"Vzz_1e21_V_per_m2": 28.7, "asymmetry": 0.21, "isotope": "33S", "quadrupole_coupling_size_MHz": 48.1, "highest_NQR_line_MHz": 24.2}, "S2": {"Vzz_1e21_V_per_m2": -25.8, "asymmetry": 0.56, "isotope": "33S", "quadrupole_coupling_size_MHz": 43.2, "highest_NQR_line_MHz": 22.7}, "S3": {"Vzz_1e21_V_per_m2": -24.6, "asymmetry": 0.65, "isotope": "33S", "quadrupole_coupling_size_MHz": 41.3, "highest_NQR_line_MHz": 22.1}, "S4": {"Vzz_1e21_V_per_m2": 28.0, "asymmetry": 0.2, "isotope": "33S", "quadrupole_coupling_size_MHz": 46.9, "highest_NQR_line_MHz": 23.6}, "S5": {"Vzz_1e21_V_per_m2": -24.3, "asymmetry": 0.67, "isotope": "33S", "quadrupole_coupling_size_MHz": 40.7, "highest_NQR_line_MHz": 21.8}}}, "structure": {"cell": {"a": 6.551, "b": 6.833, "c": 17.374}, "sites": [["Rb", "4a", 0.0783, 0.2532, 0.1607], ["Rb", "4a", 0.1108, 0.4192, 0.5152], ["S", "4a", 0.05, 0.7567, 0.1574], ["S", "4a", 0.0585, 0.6121, 0.8042], ["S", "4a", 0.0711, 0.3705, 0.8771], ["S", "4a", 0.088, 0.9212, 0.5233], ["S", "4a", 0.25, 0.8285, 0.8486]], "relaxed_in": "r²SCAN+rVV10", "starting_structure": "a measured one from the Crystallography Open Database"}, "ground_state": {"method": "r²SCAN+rVV10", "program": "dft", "energy_above_hull_meV_per_atom": 0, "magnetic_order": "none"}, "notes_on_the_results": {"notes": ["Where the asymmetry is near 1, Vzz's sign and axis say little.", "The remaining notes are on the crystal's structure and ground state.", "Learned potentials relaxed some other structures of this formula and put them higher, and DFT didn't calculate them, so one may still be lower."]}, "run_times": {"this_property": ["r²SCAN+rVV10 single point with electric field gradients (28 atoms, 60 k-points): 21 s on 16 vCPUs (AMD EPYC)."]}}